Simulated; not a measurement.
{"formula": "KTl2NpBr8", "space_group": "C2/m", "property": "effective masses", "method": {"name": "r²SCAN+rVV10 without spin–orbit coupling or phonons, as the bare bands' conductivity masses, averaged over each edge's carriers at 300 K", "program": "The DFT code and BoltzTraP2 26.3.1", "known_error": "Our tests don't cover masses that fail their checks, or that are from a gap under 0.1 eV."}, "notes": ["Carrier masses, by BoltzTraP2 on the DFT code's bands in r²SCAN+rVV10 without spin–orbit coupling, whose gap is 0.10 eV. They are averaged over the carriers in all of a band edge's valleys at 300 K, with one relaxation time. The figures in these notes are only a guide, and aren't given as values.", "In reality an actinide's 5f bands are much changed by spin–orbit coupling and by correlation, which are left out, so the figures for any edge that is made of them are only a rough guide.", "The remaining notes are on the crystal's structure and ground state.", "A partly filled 5f shell has several states in r²SCAN, and a calculation can end in one that is up to 0.1 eV per atom above the lowest, with another gap and another ranking of the magnetic orders. An order of the 5f electrons can distort a crystal far more here than it really does: in our tests it strained a cubic one by 3.5%.", "The ground state's moments on neptunium are the spins alone, without the orbital moments that spin–orbit coupling brings. The real moments on neptunium, and their order, may be quite different, or they may vanish.", "r²SCAN puts the filled 5f levels of neptunium too high and the empty ones too low, so the real gap may be much wider than r²SCAN's, as it was by 1.5 to 2 eV in our tests of three dioxides.", "r²SCAN+rVV10 can choose the wrong magnetic order, or give one to a crystal that really has none."], "caution": "Some of these results are doubtful; see the notes after them.", "structure": {"cell": {"a": 13.711, "b": 18.485, "c": 9.689, "beta": 133.45}, "sites": [["K", "4g", 0, 0.2502, 0], ["Tl", "4h", 0, 0.1234, 0.5], ["Tl", "4h", 0, 0.3673, 0.5], ["Np", "2a", 0, 0, 0], ["Np", "2b", 0, 0.5, 0], ["Br", "4i", 0.0546, 0, 0.3391], ["Br", "4i", 0.4338, 0, 0.6612], ["Br", "8j", 0.078, 0.23, 0.3908], ["Br", "8j", 0.1855, 0.1068, 0.131], ["Br", "8j", 0.1909, 0.3932, 0.1316]], "relaxed_in": "r²SCAN+rVV10", "starting_structure": "a calculated one from the Alexandria database"}, "values": {"electron_mass_mₑ": null, "hole_mass_mₑ": null}, "ground_state": {"method": "r²SCAN+rVV10", "program": "dft", "energy_above_hull_meV_per_atom": 106, "magnetic_order": "ferromagnetic", "kind_of_order_is_decided_in_this_method": false}, "notes_on_the_results": {"notes": ["Electrons, whose edge lies at Γ: 1.08 mₑ at 12° from c, 1.39 at 12° from the normal to the bc plane and 3.92 along b, with a harmonic mean of 1.58. Their density-of-states mass, that of one band with both spins which would hold as many carriers as all their valleys do, is 0.96 mₑ. At the edge's own wavevector, the next band of its spin lies 0.26 eV higher. Among the states within 0.1 eV of the edge, that vertical distance falls to about 0.07 eV. The other spin's edge lies about 0.86 eV higher.", "Holes, whose edge lies at Γ: 4.68 mₑ along b, 9.55 at 12° from the normal to the ab plane and 11.3 at 12° from a, with a harmonic mean of 7.37. Their density-of-states mass, that of one band with both spins which would hold as many carriers as all their valleys do, is 3.75 mₑ. At the edge's own wavevector, the next band of its spin lies 0.41 eV lower. Among the states within 0.1 eV of the edge, that vertical distance falls to about 0.07 eV. The other spin's edge lies about 0.51 eV lower.", "With a gap under 0.1 eV the masses are unsure, since a slight error in the levels could close it, or change a light mass greatly.", "The remaining notes are on the crystal's structure and ground state.", "The crystal's relaxation began in space group P2/m with 12 atoms in the primitive cell, and didn't keep that symmetry.", "The magnetic order is undecided, since the lowest states are too close to rank with confidence."]}, "run_times": {"this_property": ["r²SCAN+rVV10 single point with band energies, 5 runs (24 atoms, 5×5×5 k-mesh, spin-polarised): from 5.0 min (bands at 12 k-points) to 13 min (bands at 320 k-points) on 16 vCPUs (Intel Xeon), summing to 48 min.", "BoltzTraP2, band interpolation and Boltzmann transport (24 atoms, 5 bands, 156 irreducible k-points): 3 s on 4 vCPUs (Intel Xeon).", "Together these used 13 vCPU-hours."]}}